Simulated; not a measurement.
{"formula": "CdZnTeSe", "space_group": "P3m1", "property": "orbital make-up of the electronic states", "method": {"name": "r²SCAN+rVV10, with Löwdin's projections of the states", "program": "our DFT code", "known_error": "In our tests on 61 crystals, our DFT code and VASP agreed within 0.05 eV on a centre and 1 point on a share nine times in ten, but another choice of orbitals often changes a share by 10 to 60% of itself, and typically moves a centre by 0.1 eV, or by 0.3 for an early metal's d and 0.7 for a metal's p."}, "notes": ["Our DFT code projects the states on free atoms' orbitals, made orthogonal by Löwdin's method, and our own script averages over energy, so counts and shares are approximate.", "A shell's centre is the mean energy of the middle 80% of its filled states, over all its element's atoms, and its marks are the means around their 10% and 90% points. Its count includes its share of the bonds, so a formally empty shell has one too.", "In our tests against measurement (in arXiv:1505.05245 and arXiv:2007.11150), r²SCAN put the d states of Zn and Cd 1.6 to 3.2 eV too high.", "Energies are from the valence-band top, and states are counted down to −17 eV. A shell may have gaps between its marks, so its centre is a mean and needn't be a level. Weight in a distant band can pull a mark far out, and the centre too.", "The shares of the highest filled and the lowest empty state are means over any states that are degenerate with them. Those within 0.3 eV can differ, since a flatter band nearby can outweigh that state.", "These states are calculated without spin–orbit coupling, which would split Se 4p and Te 5p, and could mix or swap the make-up of the band edges.", "The remaining notes are on the crystal's structure and ground state.", "The ground state's two gaps alone don't show whether spin–orbit coupling has inverted the bands.", "With spin–orbit coupling a gap in r²SCAN+rVV10 is usually too narrow, unless the bands are inverted, so it needn't be nearer the real one than the gap without."], "caution": "Some of these results are doubtful; see the notes after them.", "structure": {"cell": {"a": 4.268, "c": 7.159}, "sites": [["Cd", "1a", 0, 0, 0], ["Zn", "1b", "1/3", "2/3", 0.4616], ["Te", "1b", "1/3", "2/3", 0.8285], ["Se", "1a", 0, 0, 0.3667]], "relaxed_in": "r²SCAN+rVV10", "starting_structure": "a calculated one from the Alexandria database"}, "values": {"filled_shells": {"Cd 4d": {"electrons_per_atom": 10.0, "centre_eV": -8.65, "lower_mark_eV": -8.8, "upper_mark_eV": -8.3}, "Zn 3d": {"electrons_per_atom": 10.0, "centre_eV": -7.29, "lower_mark_eV": -7.4, "upper_mark_eV": -7.1}, "Te 5s": {"electrons_per_atom": 1.9, "centre_eV": -11.18, "lower_mark_eV": -11.7, "upper_mark_eV": -7.0}, "Te 5p": {"electrons_per_atom": 5.1, "centre_eV": -2.36, "lower_mark_eV": -5.2, "upper_mark_eV": -0.7}, "Se 4p": {"electrons_per_atom": 5.1, "centre_eV": -3.19, "lower_mark_eV": -5.7, "upper_mark_eV": -1.7}}, "shares_within_0.3_eV_of_the_valence_band_top_percent": {"Te 5p": 89, "Se 4p": 4, "Cd 4d": 3, "the rest": 3}, "shares_within_0.3_eV_of_the_conduction_band_bottom_percent": {"Te 5p": 9, "Te 5s": 6, "Se 4p": 6, "Cd 4d": 1, "the rest": 78}, "shares_of_the_highest_filled_state_percent": {"Te 5p": 88, "Se 4p": 6, "Cd 4d": 3, "Zn 3d": 1, "the rest": 2}, "shares_of_the_lowest_empty_state_percent": {"Te 5s": 8, "Te 5p": 5, "the rest": 85}}, "ground_state": {"method": "r²SCAN+rVV10", "program": "our DFT code", "energy_above_hull_meV_per_atom": 107, "magnetic_order": "none"}, "notes_on_the_results": {"notes": ["At the conduction-band bottom the band is so light that few k-points lie near it, so the shares within 0.3 eV of it may be off by 10 points.", "The rest of the states lies in shells that aren't named, such as most elements' outer s, or in no orbital, as between the atoms. At the conduction-band bottom it is so large that the named shells are a poor description. Most metals' empty p shells aren't projected on, so their neighbours' counts and shares take in part of that weight.", "The remaining notes are on the crystal's structure and ground state.", "In r²SCAN+rVV10, a gap as narrow as this crystal's is often half the real one, or less."]}, "run_times": {"this_property": ["Our DFT code, r²SCAN+rVV10 single point with density of states (4 atoms, 256 k-points, 1,800-point k-mesh for the density of states): 24 s on 4 vCPUs (AMD EPYC)."]}}